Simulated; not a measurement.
{"film": "amorphous In–Ga–Zn oxide (In:Ga:Zn = 5:1:3)", "defect": "one added H", "method": "Plane-wave PAW DFT in VASP 6.6.1, with the potentials In_d, Ga_d_GW, Zn, O and H, at 450 eV, in a periodic amorphous cell of about 72 metal atoms, made self-consistent at the one k-point (¼, ¼, ¼). Each run begins with a rough one in PBEsol, which in a charged cell gives a BRMIX warning, as it starts from neutral atoms. Every run is a single point at a structure that r²SCAN relaxed in our DFT code, in a cell that a learned potential had quenched. A defect's structure is a minimum from a search about one site. It needn't be the lowest there, nor its charge the stable one. The cell has one defect for about 100 O, and a uniform background cancels any charge. Its O are matched to the perfect film's by the least movement, which also names any vacant site, and a distance from the defect is from the nearest of that site and its H. r²SCAN and LAK are meta-GGAs, and HSE06 is a screened hybrid. A shift is a core electron's binding energy, as XPS sees it, less its element's mean in the perfect cell. An initial-state shift has no hole, and is that of the depth of r²SCAN's 1s level, for the metals too. A shift with the hole comes from the cost in total energy of taking an electron from one atom's O 1s, In 3d, Ga 2p or Zn 2p shell and out of the cell, while the valence electrons relax, without spin, and the atoms and the other core electrons are held. That cost less the 1s level's depth is set against its mean over eight O, or two atoms of that metal, drawn at random from the perfect cell, and the difference is added to the initial-state shift. A defect's cell is aligned with the perfect one on the levels of the half of the atoms that lie furthest from the defect. The atoms described are any hydroxyl's O, the nearest metal to any H on metal and, where electrons are trapped, the nearby metal or pair of metals whose spheres gain most s electrons in r²SCAN. Beside an H, those must also match the metals that hold the electrons in our DFT code. If that leaves no O or no metal, the most changed one is added, which is that within 4 Å whose 1s level the defect moves most, up or down. In, Ga and Zn count as bonded to O within 2.65, 2.35 and 2.5 Å, and to H within 2.45, 2.2 and 2.25, and H to O within 1.3.", "film's_making": "The film is modelled by 6 cubic, periodic and stoichiometric cells of 168 atoms, with no surface and no hydrogen of their own. A learned potential cooled each from a melt, at 10 K/ps from 1,900 to 700 K, at no pressure. 2 more of this film's cells were dropped for beginning to crystallise. r²SCAN relaxed the cells to zero pressure, though a cube keeps a shear stress of about 1 GPa, and aged them: it put a vacancy (neutral, and +2) or a proton at each O, or a hydride beside each metal atom, relaxed, undid that and relaxed again, and kept any form that was over 0.04 eV lower with no O–O or metal–metal bond. A wider search can still find lower ones. A sputtered or ALD film isn't made so, and its structure may differ.", "known_errors": "An initial-state shift can have the wrong sign beside a defect: in our first 450 or so defects, r²SCAN's hole added 0.4 to 1.0 eV at a hydroxyl, and took 0.3 to 1.0 eV from a metal with trapped electrons, 0.2 ± 0.1 from a hydride's metal and 0.1 ± 0.2 from an O beside a vacancy. Beside a charged defect that was alone, with no free carriers, the shifts would be roughly 0.2 eV higher for each positive charge and lower for each negative one, which can be 100% of them, and that isn't added. The few drawn atoms leave the zero of the shifts with a hole unsure by about 0.04 eV, or 8% of a shift of 0.5 eV. In five defects' cells, a cutoff of 600 eV or four k-points moved r²SCAN's shifts by at most 0.01 eV, or 2% of their mean size. Between gases, such shifts were within about 5% of those of PySCF with all electrons, though each metal had only two or three gases. No larger cell was tried, and no second code has repeated a film.", "lab_check": "Against hydroxyls' measured O 1s shifts in eight crystalline hydroxides and oxyhydroxides, r²SCAN's were 14% (0.16 eV) off on average, mostly too small, which passes our bar of 25%. LAK's and HSE06's were 12% off. In amorphous InGaZnO₄, ZnGa₂O₄ and ZnAl₂O₄, seven separations of O 1s from a metal's line, less the same in that metal's own oxide, were 92% (0.23 eV) off in r²SCAN, which misses that bar, though the sources themselves scatter by 0.1 to 0.3 eV. The shifts of metal–metal bonds in GaSe and InSe had the right sign and were 33% too small, but are too few for a test. No shift at a vacancy or a hydride was checked.", "series": "XPS shifts: added H atoms in amorphous In–Ga–Zn oxide (In:Ga:Zn = 5:1:3)", "cell": {"name": "cell 6, site 78", "atoms_with_no_defect": "In40 Ga8 Zn24 O96", "side_Å": 12.89, "film's_density_g/cm³": 6.31}, "charge": "−1", "hydrogen_is": "a hydroxyl", "atoms_within_4_Å_of_the_defect_or_described_below,_by_their_numbers_in_this_cell,_xyz_in_Å": "H 168: 0.00 0.00 0.00; O 108: 0.80 -0.55 0.13; O 166: -1.57 0.82 -0.92; Zn 70: -0.13 0.77 -2.24; Zn 71: 0.66 -1.64 1.78; In 28: 0.64 -2.32 -1.21; O 75: 0.96 -0.78 -2.69; O 90: 1.41 2.02 -1.73; In 18: -1.89 -1.92 1.34; O 72: -1.44 -2.30 -1.37; O 78: -2.00 0.52 2.24; Zn 56: -2.60 -0.71 -1.54; O 84: -0.39 3.01 0.64; Zn 67: -0.79 1.97 2.29; Ga 47: 1.25 2.92 -0.12; Zn 61: -1.98 2.64 -0.45; O 128: 2.56 2.03 0.79; In 20: 3.39 0.15 0.93; O 167: 0.91 1.52 3.04; O 131: 2.65 -1.63 1.72; O 80: 0.86 -3.54 0.54; O 82: -3.55 -1.11 0.20", "about_this_form": ["In r²SCAN this form's highest filled level lies over the conduction edge or within 0.3 eV of it, so in a larger cell the band may take its electrons.", "Its H is bonded as at charge +1, and metals nearby trap the two further electrons. Except in Ga-rich films with no In, such forms nearly always lie over their site's form at +1 in HSE06, even with the Fermi level at the conduction edge."], "atoms": [{"line": "O 1s of atom 108", "is": "a hydroxyl's O", "neighbours_(and_how_many_O_each_metal_has)": "Zn at 1.98 Å (4 O), In at 2.23 Å (6 O); H at 0.980 Å", "from_the_defect_Å": 0.98, "in_the_perfect_film": "Zn at 1.84 Å (4 O), In at 2.04 Å (5 O), In at 2.12 Å (5 O)", "moved_from_there_Å": 1.28, "initial-state_shift_in_r²SCAN_eV": 0.24, "of_which_the_change_from_the_perfect_film_eV": 0.54, "shift_with_the_hole_eV": {"r²SCAN": 0.56, "LAK": 0.64, "HSE06": 0.41}}, {"line": "In 3d of atom 18", "is": "a metal with a share of the trapped electrons", "neighbours": "O at 2.15, 2.17, 2.26 and 2.60 Å; nearest metal Zn at 2.61 Å", "from_the_defect_Å": 3.01, "in_the_perfect_film": "O at 2.04, 2.13, 2.14, 2.14 and 2.36 Å; nearest metal Zn at 3.14 Å", "moved_from_there_Å": 0.21, "s_electrons_gained_in_r²SCAN": 0.17, "initial-state_shift_in_r²SCAN_eV": 0.09, "of_which_the_change_from_the_perfect_film_eV": 0.01, "shift_with_the_hole_eV": {"r²SCAN": -0.92, "LAK": -0.98, "HSE06": -1.14}}], "other_atoms_within_4_Å": {"columns": "the atom (and its neighbours), its distance from the defect in Å, its initial-state shift in r²SCAN, and the change in that from the perfect film, in eV", "rows": ["O 166 (Zn3, was InZn3) 2.00 -0.45 0.11", "Zn 70 (4 O) 2.37 0.02 -0.18", "Zn 71 (4 O) 2.51 0.60 0.40", "In 28 (6 O, was 5 O) 2.70 -0.12 0.19", "O 75 (In3Zn) 2.96 -0.14 -0.13", "O 90 (InGaZn2) 3.01 0.25 0.07", "O 72 (In2Zn) 3.04 -0.26 0.22", "O 78 (In3Zn) 3.05 -0.37 -0.26", "Zn 56 (4 O) 3.11 -0.34 0.06", "O 84 (GaZn3) 3.11 0.07 0.06", "Zn 67 (4 O) 3.13 -0.45 -0.33", "Ga 47 (4 O, was 5 O) 3.18 -0.27 -0.01", "Zn 61 (4 O) 3.33 -0.16 0.09", "O 128 (InGa2) 3.36 -0.27 0.00", "In 20 (5 O) 3.52 -0.11 0.06", "O 167 (Ga2Zn, was Ga2Zn2) 3.52 -0.52 -0.93", "O 131 (In2Zn2) 3.56 -0.01 -0.29", "O 80 (In2Zn2, was In2Zn) 3.69 0.18 0.57", "O 82 (In3Zn) 3.72 -0.06 -0.09"]}, "initial-state_shifts_in_r²SCAN_of_the_cell's_95_O_other_than_a_hydroxyl's": {"mean_change_from_the_perfect_film_of_the_11_within_4_Å_eV": -0.06, "greatest_eV": {"here": 0.75, "at_the_same_sites_in_the_perfect_film": 0.65}, "number_over_+0.8_eV": {"here": 0, "at_the_same_sites_in_the_perfect_film": 0}}, "rough_addition_to_the_shifts_beside_the_defect_if_it_were_alone,_with_no_background_or_free_carriers,_as_a_point_charge_in_the_film's_calculated_static_permittivity_eV": -0.18, "mean_seconds_for_one_hole_on_16_vCPUs,_with_the_last_two_starting_from_r²SCAN's_orbitals": {"the start in PBEsol": 168, "r²SCAN": 282, "LAK": 322, "HSE06": 1820}, "run_times": ["r²SCAN ground state, with core levels and field gradients, in VASP, 2 runs (168 to 169 atoms): 630 to 766 s each on 16 vCPUs (AMD EPYC).", "single points with a core hole in r²SCAN, then LAK, then HSE06, in VASP, 2 runs (169 atoms): 2,578 to 2,611 s each on 16 vCPUs (AMD EPYC).", "LAK ground state, with core levels and field gradients, in VASP (169 atoms): 656 s on 16 vCPUs (AMD EPYC).", "HSE06 ground state, with core levels and field gradients, in VASP (169 atoms): 3,973 s on 16 vCPUs (Intel Xeon)."]}